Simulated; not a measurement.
{"formula": "La2FeGe4", "space_group": "Amm2", "property": "relaxed structure and formation energy", "method": {"name": "r²SCAN", "program": "dft", "known_error": "On magnetic metals in our tests, it missed measured formation enthalpies by 0.08 eV per atom and volumes by 2% on average. Its competing phases and elements may have used any of our builds. Put on one zero, their energies agreed within 0.13 meV per atom in nine of ten, but about one magnetic run in fifty ended in another state."}, "notes": ["A learned potential took the relaxation's first steps, and DFT finished it. No distortion of lower symmetry was looked for, except any that an order of spins or orbitals brings, so the crystal may be unstable against one.", "The hull is built from a list of measured and predicted phases of these elements, in the same method. Most of those were relaxed by a learned potential and then loosely by DFT, which in a few left the potential's cell as it was.", "In our tests the cohesive energies of 22 transition metals missed by 0.4 eV per atom on average, and a compound carries its elements' errors in proportion.", "The states at the Fermi level are averaged over about 0.1 eV.", "A label such as La1 counts that element's sites, in the structure's order.", "The formation energy is relative to double hcp La, ferromagnetic bcc Fe and diamond Ge.", "Our list of phases has no other structure of this formula, so none was compared.", "r²SCAN puts the magnetic metals Cr, Fe and Co too low in energy beside many of their compounds, so one that has been made can seem unstable, most of all where that element is among its competing phases. In our tests, the formation energies of CoSb, Co₂P, Zr₂Co, HfCo₂, FeGe, FeSi and Cr₃Si lay about 0.1 to 0.2 eV per atom above measured ones, but those of Pt's alloys with Cr or Fe (CrPt₃, FePt, FePt₃ and Fe₃Pt) lay about as far below.", "r²SCAN can give a metal moments that are too large, or that the real one lacks, and can choose the wrong order."], "caution": "Some of these results are doubtful; see the notes after them.", "values": {"formation_energy_eV_per_atom": -0.629, "energy_above_hull_meV_per_atom": 40, "cohesive_energy_eV_per_atom": 4.63, "band_gap_eV": 0.0, "states_at_fermi_level_per_eV_per_atom": 0.44, "unenhanced_sommerfeld_coefficient_mJ_per_K2_per_mol_of_atoms": 1.05, "density_g_per_cm3": 6.62, "volume_Å3_per_atom": 22.36, "magnetic_order": "antiferromagnetic", "kind_of_order_is_decided_in_this_method": true, "net_moment_μB_per_formula_unit": 0.0, "dimensions_of_bonding": 3, "is_polar": true, "nearest_neighbours_Å": {"Fe–Ge": 2.38, "Ge–Ge": 2.6, "La–Ge": 3.15}, "neighbours": {"La1": "10 Ge at 3.15 to 3.42 Å and 1 Fe at 3.49 Å", "La2": "10 Ge at 3.19 to 3.37 Å and 4 Fe at 3.35 Å", "Fe": "5 Ge (2 at 2.38 and 3 at 2.45 Å) and 5 La (4 at 3.35 and 1 at 3.49 Å)", "Ge1 and Ge4": "2 Fe at 2.38 to 2.45 Å (123 to 126° apart), 4 Ge at 3.02 Å and 4 La at 3.15 to 3.37 Å", "Ge2": "1 Fe at 2.45 Å, 2 Ge at 2.60 Å and 6 La (4 at 3.19 and 2 at 3.42 Å)", "Ge3": "2 Ge at 2.60 Å (107° apart) and 6 La (4 at 3.22 and 2 at 3.36 Å)"}, "lowest_mixture_of_other_formulas": [{"formula": "La6Ge11", "space_group": "P2_1/c", "share_of_atoms": 0.809, "formation_energy_eV_per_atom": -0.808, "structure_is_from": "the Materials Project"}, {"formula": "Fe3Ge", "space_group": "Pm-3m", "share_of_atoms": 0.191, "formation_energy_eV_per_atom": -0.075, "structure_is_from": "the Materials Project"}], "energy_above_that_mixture_meV_per_atom": 40}, "structure": {"cell": {"a": 4.185, "b": 4.366, "c": 17.134}, "sites": [["La", "2a", 0, 0, 0], ["La", "2b", 0.5, 0, 0.2128], ["Fe", "2a", 0, 0, 0.7965], ["Ge", "2a", 0, 0, 0.3611], ["Ge", "2a", 0, 0, 0.6538], ["Ge", "2b", 0.5, 0, 0.5639], ["Ge", "2b", 0.5, 0, 0.8627]], "relaxed_in": "r²SCAN", "before_relaxation": {"source": "a guess, made by putting other elements into another crystal's structure, and relaxing or resizing it with learned potentials", "space_group": "Amm2", "cell": {"a": 4.257, "b": 4.416, "c": 16.844}, "sites": [["La", "2a", 0, 0, 0], ["La", "2b", 0.5, 0, 0.2113], ["Fe", "2a", 0, 0, 0.8005], ["Ge", "2a", 0, 0, 0.3625], ["Ge", "2a", 0, 0, 0.6547], ["Ge", "2b", 0.5, 0, 0.5625], ["Ge", "2b", 0.5, 0, 0.8615]]}}, "notes_on_the_results": {"notes": ["The relaxed crystal is itself among the listed phases, one built by analogy with a form of Sm₂FeGe₄.", "Against the structure on which the magnetic orders were first compared, the lowest one's relaxation strains the crystal by up to 2.0% and shifts atoms by up to 0.09 Å."]}, "run_times": {"relaxation_and_ground_state": ["The learned potential PET-OMat, first guess at the structure, which DFT may not use (7 atoms): 9 s on 4 vCPUs (Intel Xeon).", "r²SCAN single point, 8 runs (7 atoms): from 12 s (224 k-points, light settings) to 25 s (384 k-points, spin-polarised, light settings) on 4 vCPUs (AMD EPYC), summing to 2.7 min.", "r²SCAN single point, 12 runs (spin-polarised): from 9 s (14 atoms, 112 k-points, light settings) to 1.9 min (28 atoms, 144 k-points) on 16 vCPUs (AMD EPYC), summing to 5.6 min.", "r²SCAN relaxation, 5 runs (spin-polarised): from 25 s (7 atoms, 280 k-points, 6 steps) to 1.8 min (28 atoms, 80 k-points, 8 steps) on 16 vCPUs (AMD EPYC), summing to 5.0 min.", "r²SCAN single point with band energies (14 atoms, 288 k-points, bands at 133 k-points, spin-polarised): 89 s on 16 vCPUs (AMD EPYC).", "Together these used 3.4 vCPU-hours."]}}